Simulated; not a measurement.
{"formula": "BaAgAuS2", "space_group": "Cmme", "property": "band gap under pressure", "method": {"name": "r²SCAN, from cells of slightly less and more volume with the shape and atoms relaxed, at 0 K", "program": "dft", "known_error": "In our tests of r²SCAN on nine mostly stiff crystals without moments, the gap's dE/d ln V was on average 1.0 eV from the measured one and its dE/dP 7 meV per GPa, though a soft crystal's error per GPa can be many times that."}, "notes": ["The slopes leave out spin–orbit coupling, which can change them.", "The remaining notes are on the crystal's structure and ground state.", "r²SCAN puts Cu's and Ag's filled d levels too high, so such a compound's gap is typically 0.6 to 1.1 eV too narrow, and can close."], "values": {"gap_slope_with_pressure_meV_per_GPa": -91.6, "gap_slope_with_log_volume_eV": 4.98, "least_direct_gap_slope_with_log_volume_eV": 4.98, "hydrostatic_bulk_modulus_GPa": 54.4}, "structure": {"cell": {"a": 6.034, "b": 14.048, "c": 5.514}, "sites": [["Ag", "4a", 0.25, 0, 0], ["Ba", "4g", 0, 0.25, 0.2545], ["Au", "4d", 0, 0, 0.5], ["S", "8m", 0, 0.1326, 0.7581]], "relaxed_in": "r²SCAN", "starting_structure": "a calculated one from the Alexandria database"}, "ground_state": {"method": "r²SCAN", "program": "dft", "energy_above_hull_meV_per_atom": 37, "band_gap_eV": 1.12, "band_gap_with_spin_orbit_eV": 1.02, "magnetic_order": "none"}, "notes_on_the_results": {"notes": ["With 2% less and more volume (steps of 0.02 in ln V), and the shape and atoms relaxed, the pressure changes by +1.15 and −1.02 GPa, which is a bulk modulus of 54.4 GPa. Each 1% of volume changes a by 0.58%, b by 0.23% and c by 0.20%.", "The r²SCAN gap changes by −101 meV when squeezed and by +98 meV when stretched, so dE/d ln V is 4.98 eV and dE/dP is −91.6 meV per GPa.", "The gap stays direct, so the least direct gap has nearly the same slope."]}, "run_times": {"this_property": ["r²SCAN relaxation in a fixed cell, 6 runs (10 atoms, 160 k-points): from 10 s (1 step) to 23 s (4 steps) on 16 vCPUs (Intel Xeon), summing to 85 s.", "r²SCAN single point with band energies, 3 runs (10 atoms, 48 k-points): from 21 s (bands at 36 k-points) to 22 s (bands at 42 k-points) on 4 vCPUs (Intel Xeon), summing to 64 s.", "Together these used 27 vCPU-minutes."]}}